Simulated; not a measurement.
{"formula": "YPd3Ge2", "space_group": "P6_3/mmc", "property": "optical response and colour of a metal", "method": {"name": "r²SCAN", "program": "dft", "known_error": "In our tests on 21 metals, its reflectance near 633 nm missed the measured one by 4 percentage points in the median, but by 19 to 28 in copper, TiN and AuAl₂, and in an earlier test by 38 in VN."}, "notes": ["The spectrum is that of independent particles, without local fields or spin–orbit coupling. The free electrons' damping isn't calculated, but taken as 0.1 eV. The transitions between bands are smeared by 0.1 eV, and their lifetimes, which would smooth peaks and dips, are left out.", "A reflectance is a flat surface's at normal incidence, and the colour is that of its mirror reflection in daylight. They and ε are means over polarisations. The film is free-standing and has that mean ε, and the sunlight is AM1.5G. The sphere is far smaller than the wavelength, and a value for a range is a mean over photon energy.", "The lowest plasmon is taken as the first energy at which ε₁ rises through zero with an ε₂ under 2, or under 5 if that zero is sharp. The strongest peak of energy loss can lie far higher. Over 8 eV ε₁ often grazes zero, so the plasmon can be many eV wide, and another zero could have counted. Its energy hasn't been tested against measurement."], "caution": "The crystal's structure or ground state is in some doubt; see the notes after the results.", "structure": {"cell": {"a": 4.306, "c": 13.038}, "sites": [["Y", "2b", 0, 0, 0.25], ["Pd", "2a", 0, 0, 0], ["Pd", "4f", "1/3", "2/3", 0.0917], ["Ge", "4f", "1/3", "2/3", 0.6119]], "relaxed_in": "r²SCAN", "starting_structure": "a calculated one from the Alexandria database"}, "values": {"unscreened_plasma_energy_of_free_electrons_eV": 5.3, "least_unscreened_plasma_energy_over_polarisations_eV": 3.18, "polarisation_of_plasmon_and_onset": "across c", "lowest_plasmon_eV": 14.18, "interband_onset_eV": null, "reflectance_percent": {"450 nm": 40, "550 nm": 55, "633 nm": 64, "650 nm": 66}, "permittivity_at_633_nm": {"ε1": -7.3, "ε2": 11}, "interband_ε2": {"0.5 eV": 90, "0.75 eV": 44, "1 eV": 30, "1.25 eV": 24, "1.5 eV": 17, "2 eV": 11, "3 eV": 9.1, "5 eV": 7.2}, "plasmonic_quality_−ε1/ε2_at_633_nm": 0.64, "colour_CIELAB": {"L*": 79, "a*": 4, "b*": 15, "C*": 16}, "sunlight_absorbed_by_an_opaque_piece_percent": 35, "daylight_through_a_10_nm_film_percent": 40, "width_of_hyperbolic_range_eV": 0.0, "absorption_of_a_small_sphere_in_water_um2_per_um3": {"400 to 700 nm": 26, "700 to 1350 nm": 4.4}, "mean_interband_ε2_from_800_to_2500_nm": 37}, "ground_state": {"method": "r²SCAN", "program": "dft", "energy_above_hull_meV_per_atom": 60, "magnetic_order": "none"}, "notes_on_the_results": {"notes": ["The free electrons' plasma energy is 5.30 eV (6.1 across c and 3.2 along c). The plasmon is given for light polarised across c, where the crystal conducts best. That polarisation's ε₁ first rises through zero at 2.64 eV, but with an ε₂ of 7.2 that is too damped to count as a plasmon. The lowest zero that is sharp, or has little loss, is the plasmon at 14.18 eV.", "For light polarised across c, the ε₂ of the transitions between bands is already over 1 at 0.3 eV, the lowest energy that is looked at, so no onset is given. A clear window, in which it stays under 1 just above the plasmon, is looked for only where the plasmon lies under 5 eV.", "At 633 nm, depending on the polarisation, it reflects 67% across c and 58% along c, a contrast of 9 points.", "Between 0.5 and 5 eV, a small sphere of it in water absorbs with its most prominent peak at 2.39 eV, where its cross-section for each volume is 33 μm² per μm³ and ε is −2.5 + 6.4i for the polarisation that absorbs most. By 5 eV that cross-section has risen further, to 57. The sphere's plasmon needs ε₁ near −3.5 and a small ε₂.", "From 2.65 eV to 4.36 eV, ε₁ is negative for one polarisation and positive for another, and that is the widest of several such stretches. But to count as hyperbolic it has to be larger in size than ε₂ in both, and no such range is 0.05 eV wide. Within that stretch it comes nearest at 3.72 eV, where ε is 1.6 + 8.6i across c and −2.2 + 7.4i along c.", "The remaining notes are on the crystal's structure and ground state.", "The crystal lies 60 meV per atom above another structure of this formula, one from Alexandria in space group C2/m."]}, "run_times": {"this_property": ["r²SCAN single point with independent-particle optics (12 atoms, 400 k-points, 198 bands, k·p interpolation between the k-points): 2.0 min on 4 vCPUs (Intel Xeon)."]}}